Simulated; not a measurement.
{"formula": "Ag2CdSnSe2S2", "space_group": "Fmm2", "property": "effective masses", "method": {"name": "r²SCAN+rVV10 without spin–orbit coupling or phonons, as the bare bands' conductivity masses, averaged over each edge's carriers at 300 K", "program": "The DFT code and BoltzTraP2 26.3.1"}, "notes": ["A carrier's mass is the harmonic mean over directions.", "The distance to the next band is the least at one k-point, among the states within 0.1 eV of the edge.", "A density-of-states mass gives the effective density of states at 300 K, and can lie under the conductivity mass where a band isn't parabolic.", "Spin–orbit coupling on its heavy atoms can change the masses markedly.", "The remaining notes are on the crystal's structure and ground state.", "The ground state's two gaps alone don't show whether spin–orbit coupling has inverted the bands.", "r²SCAN+rVV10 puts Cu's and Ag's filled d levels too high, so such a compound's gap is typically 0.6 to 1.1 eV too narrow, and can close."], "caution": "Some of these results are doubtful; see the notes after them.", "values": {"electron_mass_mₑ": 0.095, "electron_masses_by_direction_mₑ": {"along a": 0.083, "along b": 0.09, "along c": 0.12}, "electron_density_of_states_mass_mₑ": 0.085, "effective_density_of_conduction_states_at_300_K_per_cm3": 6.2e+17, "conduction_bottom_at": "Γ", "distance_to_the_next_conduction_band_eV": 2.18, "hole_mass_mₑ": 0.53, "hole_masses_by_direction_mₑ": {"along a": 0.22, "along c": 1.1, "along b": 5.1}, "hole_density_of_states_mass_mₑ": 1.1, "effective_density_of_valence_states_at_300_K_per_cm3": 2.8e+19, "valence_top_at": "Γ", "distance_to_the_next_valence_band_eV": 0.07}, "structure": {"cell": {"a": 8.15, "b": 8.374, "c": 12.09}, "sites": [["Ag", "8b", 0.25, 0.25, 0], ["Cd", "4a", 0, 0, 0.2307], ["Sn", "4a", 0, 0, 0.7364], ["Se", "8c", 0, 0.2444, 0.8605], ["S", "8d", 0.2376, 0, 0.6143]], "relaxed_in": "r²SCAN+rVV10", "starting_structure": "a calculated one from the Open Quantum Materials Database"}, "ground_state": {"method": "r²SCAN+rVV10", "program": "dft", "energy_above_hull_meV_per_atom": 24, "magnetic_order": "none"}, "notes_on_the_results": {"notes": ["The gap of these bands, 0.31 eV, is well under HSE06's with spin–orbit coupling, 0.88, so a light band's mass is probably too light."], "on_the_method": {"known_error": "These bands' gap is far from HSE06's, which our tests don't cover, and a light band's mass can then be off by a factor of two or more."}}, "run_times": {"this_property": ["r²SCAN+rVV10 single point with band energies (8 atoms, 128 k-points, bands at 48 k-points): 28 s on 4 vCPUs (AMD EPYC).", "r²SCAN+rVV10 single point with band energies, 5 runs (8 atoms, 128 k-points): from 17 s (bands at 237 k-points) to 55 s (bands at 255 k-points) on 16 vCPUs, summing to 2.2 min.", "BoltzTraP2, band interpolation and Boltzmann transport (8 atoms, 4 bands, 759 irreducible k-points): 20 s on 4 vCPUs (Intel Xeon).", "Together these used 39 vCPU-minutes."]}}